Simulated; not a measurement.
{"formula": "BiRuSe", "space_group": "P2_1/c", "property": "point defect", "of": {"defect": "Bi vacancy"}, "method": {"name": "r²SCAN supercell at one k-point, searched from several starting structures in PBEsol, corrected for its size, and set against HSE06's band edges", "program": "VASP 6.6.1, with our DFT code for the band edges and the permittivity, our DFT code for the search for higher spins, and pydefect 0.10.1 for the correction"}, "notes": ["Charges from +3 to −3 were calculated, in a supercell of 48 atoms whose images lie 9.7 Å apart. There, at one mean-value k-point, away from Γ, VASP relaxed 19 defect structures with PBEsol, and then, with r²SCAN, the best at each charge that the defect held. A relaxation stops, often at its first step in the second functional, once it is predicted to gain under 4 meV more in the first or 8 meV in the second, and that gain is counted. One that runs out of steps may have up to 50 meV left. The size correction (after Kumagai and Oba) uses a static permittivity of 35 to 39 by axis.", "The remaining notes are on the crystal's structure and ground state.", "Without spin–orbit coupling, the gap in r²SCAN of a compound of Pb, Bi or Po can be far wider than the real one, as it is in PbTe and Bi₂Te₃."], "caution": "Some of these results are doubtful; see the notes after them.", "structure": {"cell": {"a": 6.55, "b": 6.444, "c": 6.568, "beta": 113.34}, "sites": [["Bi", "4e", 0.145, 0.1375, 0.3749], ["Ru", "4e", 0.2966, 0.5123, 0.3024], ["Se", "4e", 0.3524, 0.6356, 0.6761]], "relaxed_in": "r²SCAN", "starting_structure": "a calculated one, made by putting other elements into a structure from the Materials Project or the Crystallography Open Database and relaxing it with the learned potential PET-OMat"}, "values": {"host_band_gap_eV": 0.94, "stable_charges": null, "transition_levels": [{"charges": "0/-1", "above_valence_band_eV": 0.65, "below_conduction_band_eV": 0.29}], "formation_energy_with_fermi_level_at_valence_band_top_eV": {"0": 2.6, "-1": 3.24}, "formation_energy_with_fermi_level_in_mid_gap_eV": 2.6, "growth_for_these_energies": {"favours_the_defect": "most", "chemical_potentials_from_elements_at_0_K_eV": {"Bi": -0.12}, "in_equilibrium_with": ["elemental Ru", "solid RuSe₂ from the Materials Project"]}, "opposite_growth": {"chemical_potentials_from_elements_at_0_K_eV": {"Bi": 0.0}, "in_equilibrium_with": ["elemental Bi"], "adds_to_formation_energy_eV": 0.12}, "unpaired_electrons": {"0": 1, "-1": 2}, "capture_of_a_carrier": {"charge_before": -1, "captures": "hole", "zero_phonon_line_eV": 0.65, "relaxation_energy_eV": 0.06, "mean_phonon_energy_meV": null, "huang_rhys_factor": null, "classical_barrier_to_nonradiative_capture_eV": null, "emission_peak_if_radiative_eV": 0.59, "emission_width_at_300_K_eV": 0.13}}, "ground_state": {"method": "r²SCAN", "program": "our DFT code", "energy_above_hull_meV_per_atom": 0, "magnetic_order": "none"}, "notes_on_the_results": {"notes": ["Aligned by the mean electrostatic potential, HSE06's valence-band top lies 0.33 eV below r²SCAN's, and its conduction-band bottom 0.13 eV above r²SCAN's, whose gap is 0.49 eV with the supercell's settings. These values leave out spin–orbit coupling, which narrows the ground state's gap by 0.05 eV. Unless it is said below, a deep level stays put while those edges move, so its depth changes by that edge's shift.", "It isn't known whether the defect can turn positive.", "At a charge of 0, with one unpaired electron and 54% of the atoms' spin on two Ru, its 3 nearest Ru (at first 2.72 to 2.78 Å away) move about 0.05 Å outwards, and its nearest Se (at first 2.84 Å away) moves about 0.15 Å inwards. At a charge of −1, with two unpaired electrons and 60% of the atoms' spin on two Ru, its 3 nearest Ru (at first 2.72 to 2.78 Å away) move about 0.1 Å outwards, and its nearest Se (at first 2.84 Å away) moves about 0.2 Å inwards.", "Where a closed shell's last filled and first empty orbitals lay close in energy and were at least partly localised, our DFT code relaxed it in r²SCAN both without spin and as a triplet. For the charge of +1, where they lay 0.32 eV apart, the triplet was then relaxed in VASP too, and there it lies 0.19 eV lower than the closed shell once the spread carriers have moved with the band edges (0.13 eV higher before), and so takes its place. So the spin at +1 is unsure in r²SCAN. For the charge of −3, where they lay 0.23 eV apart, the triplet was then relaxed in VASP too, and there it lies 0.09 eV lower than the closed shell once the spread carriers have moved with the band edges (0.03 eV higher before), and so takes its place. So the spin at −3 is unsure in r²SCAN. No state with opposed spins and no net moment was sought.", "At a charge of −1 the defect can capture a hole from the valence-band top, which frees 0.65 eV. The atoms then move, by 1.3 amu^½ Å in mass-weighted distance, and give 0.06 eV to phonons, so the emission peaks at 0.59 eV. They relax too little within the cell for the phonons' energy to be told from noise, but by a classical estimate the band is 0.13 eV wide at half its height at 300 K. As it came, that energy is 20 meV, for a Huang–Rhys factor of 2.8, which is only for information. The two states' parabolas cross 1.6 eV up, which is the classical barrier to capture without light. Any error in HSE06's gap passes into these energies. With so little relaxation the barrier can't be told from noise either. In our tests in GaN, this method's emission peaks were 0.15 to 0.9 eV too low.", "This method gives each carrier all of its band edge's move from r²SCAN to HSE06, or none of it, though a carrier may really take a part. Carriers in a wide orbital are given all of it, which raises the calculated state by 0.3 eV at a charge of +1, 0.3 eV at −2 and 0.4 eV at −3, and may be too much. So the energy at a charge of +1, −2 or −3 turns on that, and isn't settled. That leaves the list of stable charges unsettled.", "The charge +1 would be stable if its energy weren't taken to move with the valence-band top from r²SCAN to HSE06. In our runs HSE06 gave about two thirds of such defects a positive charge, so any level near that band may be wrong, and +1 may be stable.", "These numbers aren't settled, and are only for information. The charges that came out stable are 0 and −1. With the Fermi level at the valence-band top, the formation energy came out at 2.61 eV at a charge of +1, 4.30 eV at −2 and 5.52 eV at −3.", "Each charge's spin was chosen at a k-point that splits degenerate levels, and in PBEsol unless another came close there or a triplet was run as above, so a higher one may be the true one."], "on_the_method": {"known_error": "This sort of defect wasn't checked systematically, but donors' levels deeper than 0.1 eV were 0.4 eV from measured ones on average, and anion vacancies' 0.6 eV; formation energies were 0.5 eV off for Schottky and Frenkel pairs, nearly all in halides, and a like calculation of neutral oxygen vacancies was 0.8 eV off."}}, "run_times": {"this_property": ["Our DFT code, r²SCAN single point (12 atoms, 40 k-points): 11 s on 4 vCPUs (AMD EPYC).", "Our DFT code, HSE06 single point with band energies (12 atoms, 64 k-points, bands at 6 k-points): 3.3 min on 16 vCPUs (AMD EPYC).", "Our DFT code, HSE06 single point (12 atoms, 64 k-points): 2.4 min on 16 vCPUs (AMD EPYC).", "Our DFT code, r²SCAN single point with band energies (12 atoms, 80 k-points, bands at 4 k-points): 16 s on 4 vCPUs (AMD EPYC).", "Our DFT code, r²SCAN DFPT Γ-point phonons, permittivity and Born charges with their ground state (12 atoms, 150 k-points, further k-points of its own for the field's response): 4.4 min on 16 vCPUs (AMD EPYC).", "pydefect, finite-size charge corrections, 26 runs: 2 to 3 s each on 4 vCPUs (AMD EPYC), summing to 60 s.", "Our DFT code, r²SCAN relaxation of a supercell's atoms, to compare its spins, 4 runs (47 atoms, 1 k-point): from 38 s (3 steps) to 11 min (spin-polarised, 5 steps) on 4 vCPUs, summing to 25 min.", "Its runs, timed or not, include those on the perfect crystal, and any on an element, but not those behind its hull of competing phases."]}}